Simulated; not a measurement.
{"material": "amorphous Si₄₈H₂₈C₁₈N₆ at 1.951 g/cm³", "nominal_atomic_percent": {"C": 18.0, "H": 28.0, "N": 6.0, "Si": 48.0}, "how_its_cells_were_made": "Learned potentials (NEPs) cooled 6 melts of about 123 atoms (starting temperature 2900 to 3200 K) at 6.4 to 7.1 K/ps, at the stated density. Of several coolings of each, the amorphous one of lowest energy was annealed by the learned potential PET-MAD. The amorphous ones were 3 from NEP89 and 2 from the NEP fitted to PBEsol. VASP, in r²SCAN+rVV10 without spin, then relaxed each glass's atoms at 0 K. Springs hindered gas molecules from forming while it was hot. The density is an input. So fast a quench leaves far more dangling bonds than a real film has, and the composition may really crystallise or unmix.", "caution": "Some of these results are doubtful; see the notes after them.", "remarks": ["Some of these results are doubtful; see the notes after them."], "cell": "Number 2 of 5. One cell's values scatter about the glass's.", "atoms_in_the_cell": {"C": 23, "H": 35, "N": 7, "Si": 60}, "structure": {"method": "A learned potential's quench, last relaxed in r²SCAN+rVV10 by our DFT code.", "cubic_cell_side_angstrom": 12.126, "positions_angstrom": {"C": [[5.97, 9.3, 8.99], [1.35, 10.94, 0.85], [1.22, 10.95, 8.22], [0.1, 5.83, 1.49], [0.9, 8.15, 2.73], [9.91, 7.44, 3.14], [3.61, 9.29, 7.84], [11.94, 5.71, 10.42], [1.94, 3.95, 12.02], [12.04, 0.48, 5.81], [2.55, 1.33, 7.49], [2.82, 6.3, 10.58], [0.85, 8.46, 6.14], [0.19, 3.25, 5.98], [10.48, 3.93, 8.37], [11.35, 9.91, 4.48], [4.01, 2.7, 9.92], [1.29, 3.58, 8.9], [3.96, 11.78, 9.77], [10.78, 10.21, 7.77], [0.9, 8.33, 9.13], [1.51, 1.0, 10.52], [1.32, 3.72, 3.11]], "H": [[3.15, 9.03, 1.25], [2.16, 1.58, 4.68], [10.39, 7.27, 12.06], [5.12, 8.46, 4.96], [8.73, 1.7, 8.47], [10.17, 8.06, 6.17], [10.81, 3.96, 3.76], [11.18, 9.44, 1.16], [9.36, 1.47, 2.46], [8.02, 0.58, 0.69], [9.38, 4.63, 10.88], [6.08, 10.54, 3.91], [11.7, 3.02, 1.22], [8.72, 9.47, 4.57], [3.74, 11.79, 10.87], [7.96, 7.62, 8.51], [6.24, 6.36, 5.47], [2.87, 11.49, 3.07], [8.07, 11.94, 3.78], [6.1, 0.38, 2.46], [5.89, 8.36, 0.01], [8.2, 3.76, 6.86], [8.2, 5.49, 8.52], [9.48, 10.16, 2.45], [2.07, 10.09, 4.39], [6.14, 1.1, 10.72], [10.51, 7.3, 8.7], [7.26, 7.67, 3.58], [8.78, 3.67, 4.32], [10.01, 2.07, 4.63], [2.98, 3.11, 5.59], [9.49, 5.76, 6.46], [10.7, 0.25, 3.44], [6.6, 3.71, 9.83], [3.5, 1.56, 0.26]], "N": [[11.58, 10.91, 10.56], [11.29, 0.98, 8.67], [0.27, 5.93, 7.46], [11.29, 2.78, 10.8], [0.8, 8.1, 11.96], [0.06, 5.97, 4.56], [3.16, 9.33, 10.83]], "Si": [[10.67, 4.31, 10.22], [10.88, 1.97, 5.82], [0.65, 4.06, 1.35], [5.07, 1.14, 9.68], [3.94, 4.01, 6.34], [4.57, 10.46, 6.69], [1.49, 4.87, 10.39], [2.33, 2.16, 2.95], [1.77, 9.18, 7.63], [0.95, 9.11, 4.33], [11.86, 11.77, 7.46], [3.11, 5.99, 5.53], [6.59, 11.93, 3.74], [2.0, 8.05, 10.67], [2.74, 2.3, 11.34], [3.02, 2.98, 8.33], [11.78, 6.74, 12.03], [9.81, 9.22, 3.57], [2.31, 0.11, 8.99], [4.94, 7.93, 8.07], [9.05, 4.82, 7.51], [3.12, 5.54, 0.24], [11.18, 9.15, 6.21], [0.52, 9.24, 1.16], [5.31, 4.5, 0.69], [7.52, 3.65, 1.35], [10.71, 1.44, 11.79], [7.31, 5.93, 0.9], [0.03, 4.23, 4.34], [2.71, 5.07, 3.39], [6.74, 10.52, 7.74], [0.07, 4.22, 7.6], [1.57, 11.96, 2.49], [9.08, 10.36, 8.64], [10.06, 2.14, 7.97], [1.83, 6.66, 1.92], [7.68, 4.41, 3.63], [11.93, 6.85, 8.89], [5.09, 7.24, 5.81], [5.83, 1.31, 5.37], [4.62, 6.33, 9.89], [6.05, 0.63, 7.61], [4.2, 9.95, 9.56], [3.91, 0.5, 6.44], [12.11, 9.95, 9.22], [11.82, 11.68, 4.14], [8.88, 1.74, 1.08], [3.3, 10.27, 0.36], [0.88, 6.62, 5.98], [6.48, 7.27, 11.29], [5.67, 3.52, 4.68], [8.25, 6.71, 3.0], [1.34, 1.72, 6.05], [11.59, 6.81, 3.03], [4.31, 3.47, 2.74], [0.33, 2.11, 9.7], [7.6, 8.57, 9.62], [10.29, 12.01, 10.04], [5.26, 4.09, 10.39], [0.45, 11.94, 11.65]]}}, "density": {"method": "It's an input.", "g_per_cm3": 1.95}, "pressure": {"method": "The static pressure at that density, in r²SCAN+rVV10 by our DFT code.", "known_error": "It was within 1.5 GPa of VASP's in 19 films. It depends on the quench, and isn't a prediction of a deposited film's stress.", "gpa": -3.2}, "thermal_conductivity": {"method": "Calculated by the harmonic theory of Allen and Feldman, in r²SCAN+rVV10 without spin, by our plane-wave PAW DFT code. That relaxed the cell's atoms again at its volume, to 0.003 eV/Å, and found its force constants by perturbation theory, at 500 eV and the k-point (¼, ¼, ¼). They were interpolated to 4×4×4 wavevectors. The long-ranged forces of the Born charges are left out in this cell, where the filled and empty levels at that k-point, which may be a defect's, lie within 0.5 eV, and the levels there are smeared by 0.05 eV. A mode's diffusivity sums its couplings to the others by the heat flux, and we gave that sum's delta function a Gaussian's standard deviation of 1.4 meV, which is four spacings of the lower half of the modes. The modes have Bose–Einstein statistics, and the structure is frozen at every temperature. Anharmonicity, the long free paths of sound waves, any electrons' heat and a film's interfaces are left out.", "known_error": "It failed its check, and can read far too low. For 17 films of silicon nitride, silicon and carbon at room temperature, it gave a median 0.7 of the measured value, and 0.4 to 1.0 for eight in ten. It told them apart no better than one constant does. Hydrogenated silicon came out at a third of the measured value, and a bulk diamond-like carbon at under a tenth. Three carbon films read 0.8 to 1.5 at room temperature, and 0.4 to 0.9 at 100 K.", "at_300_k_w_per_m_k": 0.578, "along_x_y_and_z_at_300_k_w_per_m_k": [0.362, 0.774, 0.599], "by_temperature_w_per_m_k": {"100 K": 0.284, "150 K": 0.404, "200 K": 0.485, "250 K": 0.54, "300 K": 0.578, "400 K": 0.627, "500 K": 0.654, "600 K": 0.671}}, "notes_on_the_results": {"caution": ["Some or all of this glass's cells have partly unmixed, into domains about as wide as a cell. So the values can depend on the cell's size, and needn't be a uniform glass's."], "remarks": ["1 of the 6 melts ended with crystallites or stacked layers, and is left out.", "The cells together hold free molecules, which a real film might lose: 2 C2H6, 3 CH4."]}, "run_times": ["r²SCAN+rVV10 relaxation, perturbation theory and Allen–Feldman sums in our DFT code (125 atoms): 2,055 s on 16 vCPUs (AMD EPYC)."]}